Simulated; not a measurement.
{"formula": "La6ScZn5", "space_group": "Cmmm", "property": "plasma frequency and Fermi velocity", "method": {"name": "r²SCAN", "program": "The DFT code and BoltzTraP2 26.3.1", "known_error": "In our tests on 28 metals, its plasma frequencies missed the measured ones by 13% in the median and were mostly too high, most of all in the magnets Fe and FeSn, at 1.7 and 2.6 times the measured."}, "notes": ["BoltzTraP2 interpolated the bands from 1881 irreducible k-points. The sums over the Fermi surface are at 300 K, without spin–orbit coupling. The plasma frequency is Drude's, unscreened. All electrons are taken to have one mean free path λ, which isn't calculated. Correlations that make electrons heavier are left out."], "structure": {"cell": {"a": 5.269, "b": 16.174, "c": 7.607}, "sites": [["La", "4k", 0, 0, 0.2762], ["La", "8n", 0, 0.3269, 0.2517], ["Sc", "2b", 0.5, 0, 0], ["Zn", "2c", 0.5, 0, 0.5], ["Zn", "4i", 0, 0.1462, 0], ["Zn", "4j", 0, 0.1676, 0.5]], "relaxed_in": "r²SCAN", "starting_structure": "a calculated one from the Alexandria database"}, "values": {"plasma_frequency_eV": 2.41, "rms_fermi_velocity_1e5_m_per_s": 2.68, "resistivity_times_mean_free_path_1e-16_ohm_m2": 24.8, "lowest_plasma_frequency_eV": 2.29, "highest_plasma_frequency_eV": 2.61, "resistivity_times_mean_free_path_along_best_axis_1e-16_ohm_m2": 21.1, "resistivity_times_mean_free_path_along_worst_axis_1e-16_ohm_m2": 28.3}, "ground_state": {"method": "r²SCAN", "program": "dft", "energy_above_hull_meV_per_atom": 58, "magnetic_order": "none"}, "notes_on_the_results": {"notes": ["The plasma frequency is 2.61 eV along b, 2.33 along a and 2.29 along c, with a root mean square of 2.41. On their own k-mesh, these sums have 0.84 states per eV and atom at the Fermi level.", "The resistivity times λ is 21.1 × 10⁻¹⁶ Ω m² along b, 26.1 along a and 28.3 along c, with a harmonic mean of 24.8."]}, "run_times": {"this_property": ["r²SCAN single point with band energies, 10 runs (12 atoms, 144 k-points): from 10 s (bands at 50 k-points) to 56 s (bands at 793 k-points) on 16 vCPUs, summing to 5.5 min.", "BoltzTraP2, band interpolation and Boltzmann transport, 5 runs (12 atoms, 10 bands): from 4 s (50 irreducible k-points) to 24 s (1,881 irreducible k-points) on 4 vCPUs (AMD EPYC), summing to 45 s.", "Together these used 90 vCPU-minutes."]}}